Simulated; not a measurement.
{"formula": "NiZrBr6", "space_group": "P-31m", "property": "altermagnetism and spin splitting", "method": {"name": "r²SCAN+U+rVV10 (U = 2.4 eV on Ni)", "program": "dft", "known_error": "Its classing of a given order agreed with a second analysis for all 137 antiferromagnets in our tests, so it is as sure as the calculated order and structure."}, "notes": ["These values belong to the calculated collinear order, which may well not be the real one, and another order would have others.", "In the calculated order, spins are opposed in all of the Ni–Ni pairs at 6.27 Å and in none at 6.58 Å. The real crystal's pattern can be another.", "The remaining notes are on the crystal's structure and ground state.", "In our tests on five chlorides and bromides, the gap in r²SCAN with a U was up to 1.5 eV too narrow.", "r²SCAN+U+rVV10 can choose the wrong magnetic order, or give one to a crystal that really has none."], "values": {"is_altermagnet": false, "largest_spin_moment_within_a_sphere_μB": 1.61}, "structure": {"cell": {"a": 6.578, "c": 6.271}, "sites": [["Ni", "1a", 0, 0, 0], ["Zr", "1b", 0, 0, 0.5], ["Br", "6k", 0.3148, 0, 0.2425]], "relaxed_in": "r²SCAN+U+rVV10 (U = 2.4 eV on Ni)", "starting_structure": "a calculated one from the Open Quantum Materials Database"}, "ground_state": {"method": "r²SCAN+U+rVV10", "program": "dft", "energy_above_hull_meV_per_atom": 35, "magnetic_order": "antiferromagnetic"}, "notes_on_the_results": {"notes": ["It isn't an altermagnet, since a translation takes one spin's atoms to the other's, which makes the two spins' bands the same at every k-point. None of the orders that were searched is one."]}}